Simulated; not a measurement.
{"formula": "LuSn2", "space_group": "Cmcm", "property": "surface energy and work function", "of": {"face": "(0 2 1)", "termination": "Sn, with Sn at 0.49 Å and Lu at 1.23 Å beneath it as cut"}, "method": {"name": "r²SCAN on a slab", "program": "dft", "known_error": "In our r²SCAN tests, work functions were 0.2 eV too low on average and up to 0.7 (37 faces of 16 crystals), and five elements' mean surface energies within 21% of measurement; compounds' are untested."}, "notes": ["The surface stress is rough: in our test on one face of a metal, it went from 0.8 to 1.9 N/m with the mesh and the thickness.", "The cut breaks 15.2 Lu–Sn (3.10 to 3.25 Å) and 7.6 Sn–Sn (2.97 to 3.05 Å) bonds per nm², for the two new faces together.", "The slab is bare and stoichiometric. A learned potential (PET-OMat) chose its cut and starting positions, from which r²SCAN relaxed it. A reconstruction may have been missed, and no other thickness was tried.", "The values leave out spin–orbit coupling."], "values": {"surface_energy_J_per_m2": 0.9, "work_function_eV": 4.38, "tensile_surface_stress_averaged_over_directions_N_per_m": 1.2, "outer_atoms_move_out_from_slab_middle_A": {"Sn": 0.0}}, "structure": {"cell": {"a": 4.326, "b": 16.143, "c": 4.295}, "sites": [["Lu", "4c", 0, 0.0992, 0.25], ["Sn", "4c", 0, 0.4365, 0.25], ["Sn", "4c", 0, 0.7495, 0.25]], "relaxed_in": "r²SCAN", "starting_structure": "a calculated one from the Materials Project", "slab": {"atoms": 24, "thickness_A": 15.2, "surface_cell": {"a": 4.33, "b": 9.4, "gamma": 76.7}}}, "ground_state": {"method": "r²SCAN", "program": "dft", "energy_above_hull_meV_per_atom": 0, "magnetic_order": "none"}, "run_times": {"this_property": ["The learned potential PET-OMat, first guess at the structure, which DFT may not use (6 atoms): 10 s on 4 vCPUs (Intel Xeon).", "The learned potential PET-OMat, screening and relaxations of candidate slabs, 3 runs (at most 112 atoms): from 30 s (1 face) to 2.4 min (13 faces) on 16 vCPUs (AMD EPYC), summing to 3.6 min.", "r²SCAN relaxation in a fixed cell, 4 runs (cell with vacuum): from 19 s (12 atoms, 81 k-points, 5 steps) to 3.4 min (48 atoms, 27 k-points, 9 steps) on 16 vCPUs (AMD EPYC), summing to 6.6 min.", "r²SCAN single point, 8 runs: from 16 s (6 atoms, 1,521 k-points) to 2.5 min (48 atoms, 52 k-points, cell with vacuum) on 16 vCPUs (AMD EPYC), summing to 6.3 min.", "Together these used 4.4 vCPU-hours.", "These runs were for 4 cuts of its faces together."]}}